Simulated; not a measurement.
{"series": "Permittivity and gap: perovskite BaTiO₃ with 2 K for Ba in 8 formula units, made neutral, with its cations in a quasi-random order, stress-free", "what_changes": "what makes it neutral", "about": "These values are gathered from the members' own records, and the series may have further members that aren't given here. A pair of members is compared in the methods that have both. The methods disagree on it if two put it in opposite orders, each by more than any stated margin, and it's otherwise too close to tell if one is within that margin. Signs are counted likewise. A percentage is null where the mean size is within the margin. Agreement between methods doesn't show that they're right.", "quantities": [{"quantity": "1000 over the mean static permittivity", "methods_and_checks": ["DFT in VASP at 0 K, in small ordered cells, from structures that the learned potential PET-MAD proposed. Each functional has its own relaxations. A ferroelectric cell's permittivity is that of one frozen domain. So a dopant or strain that makes it more polar can lower it here, and yet raise it at room temperature, by bringing the Curie point nearer. No such permittivity has a check against measurements. Of the checks against measurements that bear on such cells, r²SCAN+rVV10 passed 2 and missed 3, as the members' records say. It missed the check of changes with doping and alloying. A doped cell is one arrangement in one shape of cell, either of which can decide the sign of a change."], "members": [{"member": "2 Nb for Ti", "note": "As the cell repeats, its added K and Nb atoms form endless rows of sites under 4 Å apart. By formal charges, its ions' shifts give a polarisation in µC/cm² of 19.8 in r²SCAN+rVV10, 19.7 in PBEsol and 16.1 in the LDA. Its own record lists a doubt.", "r²SCAN+rVV10": 9.2, "PBEsol": 9.8, "LDA": 11.6}, {"member": "2 Ta for Ti", "note": "As the cell repeats, its added K and Ta atoms form endless rows of sites under 4 Å apart. By formal charges, its ions' shifts give a polarisation in µC/cm² of 18.5 in r²SCAN+rVV10, 18.6 in PBEsol and 15.8 in the LDA. Its own record lists a doubt.", "r²SCAN+rVV10": 16.7, "PBEsol": 15.9, "LDA": 15.5}], "agreement": {"margin": 0.4, "all methods": {"on_each_member's_sign": {"agree": 2, "disagree": 0}, "on_each_pair's_order": {"agree": 1, "disagree": 0}}, "PBEsol against r²SCAN+rVV10": {"on_each_member's_sign": {"agree": 2, "disagree": 0}, "on_each_pair's_order": {"agree": 1, "disagree": 0}, "mean_difference": -0.1, "mean_absolute_difference_as_percent_of_the_mean_size": 5.4, "mean_absolute_difference_in_changes_between_members_as_percent_of_their_mean_size": 18.7}, "LDA against r²SCAN+rVV10": {"on_each_member's_sign": {"agree": 2, "disagree": 0}, "on_each_pair's_order": {"agree": 1, "disagree": 0}, "mean_difference": 0.6, "mean_absolute_difference_as_percent_of_the_mean_size": 13.9, "mean_absolute_difference_in_changes_between_members_as_percent_of_their_mean_size": 48.0}}}, {"quantity": "the permittivity between fields of ±1 MV/cm along the most polarisable axis", "methods_and_checks": ["DFT in VASP at 0 K, in small ordered cells, from structures that the learned potential PET-MAD proposed. Each functional has its own relaxations. Of the checks against measurements that bear on such cells, r²SCAN+rVV10 passed none and missed 1, as the members' records say. A doped cell is one arrangement in one shape of cell, either of which can decide the sign of a change."], "members": [{"member": "2 Nb for Ti", "note": "As the cell repeats, its added K and Nb atoms form endless rows of sites under 4 Å apart. The field switches it in the LDA. Its own record lists a doubt.", "r²SCAN+rVV10": 106.0, "PBEsol": 109.0, "LDA": 196.0}, {"member": "2 Ta for Ti", "note": "As the cell repeats, its added K and Ta atoms form endless rows of sites under 4 Å apart. The field switches it in the LDA. Its own record lists a doubt.", "r²SCAN+rVV10": 70.4, "PBEsol": 74.4, "LDA": 179.0}], "agreement": {"margin": 3.2, "all methods": {"on_each_member's_sign": {"agree": 2, "disagree": 0}, "on_each_pair's_order": {"agree": 1, "disagree": 0}}, "PBEsol against r²SCAN+rVV10": {"on_each_member's_sign": {"agree": 2, "disagree": 0}, "on_each_pair's_order": {"agree": 1, "disagree": 0}, "mean_difference": 3.5, "mean_absolute_difference_as_percent_of_the_mean_size": 4.0, "mean_absolute_difference_in_changes_between_members_as_percent_of_their_mean_size": 2.8}, "LDA against r²SCAN+rVV10": {"on_each_member's_sign": {"agree": 2, "disagree": 0}, "on_each_pair's_order": {"agree": 1, "disagree": 0}, "mean_difference": 99.3, "mean_absolute_difference_as_percent_of_the_mean_size": 112.6, "mean_absolute_difference_in_changes_between_members_as_percent_of_their_mean_size": 52.2}}}, {"quantity": "the gap, in eV", "methods_and_checks": ["DFT in VASP at 0 K, in small ordered cells, from structures that the learned potential PET-MAD proposed. Each functional has its own relaxations, but for the hybrids and any G₀W₀, which are on the r²SCAN+rVV10 structures. Of the checks against measurements that bear on such cells, HSE06 passed 1 and missed none, as the members' records say. A doped cell is one arrangement in one shape of cell, either of which can decide the sign of a change."], "members": [{"member": "2 Nb for Ti", "note": "As the cell repeats, its added K and Nb atoms form endless rows of sites under 4 Å apart. Its own record lists a doubt.", "r²SCAN+rVV10": 2.42, "PBEsol": 2.03, "LDA": 1.86, "HSE06": 3.44, "dielectric-dependent hybrid": 3.51}, {"member": "2 Ta for Ti", "note": "As the cell repeats, its added K and Ta atoms form endless rows of sites under 4 Å apart. Its own record lists a doubt.", "r²SCAN+rVV10": 2.6, "PBEsol": 2.2, "LDA": 2.07, "HSE06": 3.66, "dielectric-dependent hybrid": 3.76}], "agreement": {"margin": 0.02, "all methods": {"on_each_member's_sign": {"agree": 2, "disagree": 0}, "on_each_pair's_order": {"agree": 1, "disagree": 0}}, "PBEsol against r²SCAN+rVV10": {"on_each_member's_sign": {"agree": 2, "disagree": 0}, "on_each_pair's_order": {"agree": 1, "disagree": 0}, "mean_difference": -0.395, "mean_absolute_difference_as_percent_of_the_mean_size": 15.7, "mean_absolute_difference_in_changes_between_members_as_percent_of_their_mean_size": 5.6}, "LDA against r²SCAN+rVV10": {"on_each_member's_sign": {"agree": 2, "disagree": 0}, "on_each_pair's_order": {"agree": 1, "disagree": 0}, "mean_difference": -0.545, "mean_absolute_difference_as_percent_of_the_mean_size": 21.7, "mean_absolute_difference_in_changes_between_members_as_percent_of_their_mean_size": 16.7}, "HSE06 against r²SCAN+rVV10": {"on_each_member's_sign": {"agree": 2, "disagree": 0}, "on_each_pair's_order": {"agree": 1, "disagree": 0}, "mean_difference": 1.04, "mean_absolute_difference_as_percent_of_the_mean_size": 41.4, "mean_absolute_difference_in_changes_between_members_as_percent_of_their_mean_size": 22.2}, "dielectric-dependent hybrid against r²SCAN+rVV10": {"on_each_member's_sign": {"agree": 2, "disagree": 0}, "on_each_pair's_order": {"agree": 1, "disagree": 0}, "mean_difference": 1.12, "mean_absolute_difference_as_percent_of_the_mean_size": 44.8, "mean_absolute_difference_in_changes_between_members_as_percent_of_their_mean_size": 38.9}}}]}